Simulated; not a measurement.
{"formula": "TiV6Cr2", "space_group": "C2/m", "property": "electric field gradients and quadrupole couplings", "method": {"name": "r²SCAN", "program": "dft", "known_error": "In our tests on 74 crystals, none a known magnet or with a U, 83 quadrupole couplings lay typically 10% from the measured ones, but small ones can be far off, and in four salts with nearly degenerate d orbitals Fe's Mössbauer splittings were mostly 1.6 to 3 times too large."}, "notes": ["The gradients are for atoms at rest. Vzz is the tensor's principal value of largest size. A coupling is the size of eQVzz/h, for the isotope's tabulated quadrupole moment Q (Stone, IAEA, INDC(NDS)-0833, 2021). A site's number counts its element's sites in the structure's order.", "The gradients are those of the magnetic state, whose order, uneven filling of the orbitals or slight distortion can give a site a gradient or an asymmetry that the structure's symmetry forbids. Where it makes a site's atoms differ, the largest is given. An NQR line leaves out the hyperfine field of that order, which would split it.", "The remaining notes are on the crystal's structure and ground state.", "r²SCAN puts the magnetic metals Cr, Fe and Co too low in energy beside many of their compounds, so one that has been made can seem unstable, most of all where that element is among its competing phases."], "caution": "Some of these results are doubtful; see the notes after them.", "values": {"sites": {"Ti": {"Vzz_1e21_V_per_m2": -1.9, "asymmetry": 1.0, "isotope": "49Ti", "quadrupole_coupling_size_MHz": 11.4, "highest_NQR_line_MHz": 2.17}, "V1": {"Vzz_1e21_V_per_m2": 0.98, "asymmetry": 0.66, "Vzz_axis": "at 73° to its shortest bond (to Cr)", "isotope": "51V", "quadrupole_coupling_size_MHz": 1.24, "highest_NQR_line_MHz": 0.253}, "V2": {"Vzz_1e21_V_per_m2": 0.78, "asymmetry": 0.7, "Vzz_axis": "at 53° to its shortest bond (to Cr)", "isotope": "51V", "quadrupole_coupling_size_MHz": 0.977, "highest_NQR_line_MHz": 0.198}, "V3": {"Vzz_1e21_V_per_m2": -0.82, "asymmetry": 0.13, "Vzz_axis": "at 44° to its shortest bond (to Cr)", "isotope": "51V", "quadrupole_coupling_size_MHz": 1.04, "highest_NQR_line_MHz": 0.222}, "Cr": {"Vzz_1e21_V_per_m2": -0.91, "asymmetry": 0.96, "isotope": "53Cr", "quadrupole_coupling_size_MHz": 3.3, "highest_NQR_line_MHz": 1.89}}}, "structure": {"cell": {"a": 9.454, "b": 2.958, "c": 9.019, "beta": 108.12}, "sites": [["Ti", "2a", 0, 0, 0], ["V", "4i", 0.0078, 0, 0.3331], ["V", "4i", 0.3226, 0, 0.1205], ["V", "4i", 0.3324, 0, 0.4397], ["Cr", "4i", 0.3276, 0, 0.7691]], "relaxed_in": "r²SCAN", "starting_structure": "a calculated one from the Alexandria database"}, "ground_state": {"method": "r²SCAN", "program": "dft", "energy_above_hull_meV_per_atom": 45, "magnetic_order": "ferrimagnetic", "kind_of_order_is_decided_in_this_method": false}, "notes_on_the_results": {"notes": ["By Löwdin's projections, V1's d orbitals hold 4.00 electrons, and dxy + dx²−y² − (dxz + dyz)/2 − dz² is +0.01, with z along the axis of Vzz; V2's d orbitals hold 3.99 electrons, and dxy + dx²−y² − (dxz + dyz)/2 − dz² is 0.00, with z along the axis of Vzz; V3's d orbitals hold 3.99 electrons, and dxy + dx²−y² − (dxz + dyz)/2 − dz² is −0.01, with z along the axis of Vzz. These counts move charge from anions to cations, so they compare only between sites with like neighbours, and to about 0.03 electron. A positive imbalance makes Vzz more positive, but uneven p orbitals, which aren't counted, often outweigh it.", "At Ti and Cr, a coarser mesh of k-points may change the gradient by up to a quarter, or by 0.04 × 10²¹ V/m² where it is small.", "Where the asymmetry is near 1, Vzz's sign and axis say little.", "The remaining notes are on the crystal's structure and ground state.", "The magnetic order is undecided, since the lowest states are too close to rank with confidence. DFT often gives a metal weak moments that the real one lacks, so this one's may not be real."]}, "run_times": {"this_property": ["r²SCAN single point with electric field gradients, 2 runs (9 atoms, spin-polarised): 1.9 min (1,800 k-points) and 2.8 min (3,600 k-points) on 16 vCPUs (AMD EPYC).", "r²SCAN single point (9 atoms, 960 k-points, spin-polarised): 75 s on 16 vCPUs (AMD EPYC).", "Together these used 95 vCPU-minutes."]}}